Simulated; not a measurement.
{"formula": "Y2O3", "space_group": "Ia-3", "property": "point defect", "of": {"defect": "Ga on Y's site", "site": ["Y", "8a", 0, 0, 0]}, "method": {"name": "r²SCAN supercell at one k-point, searched from several starting structures in PBEsol, corrected for its size, and set against HSE06's band edges, with the energies of the states that are stable or nearly so from a larger supercell of 160 atoms", "program": "VASP 6.6.1, with our DFT code for the band edges and the permittivity, and pydefect 0.10.1 for the correction", "known_error": "This sort of defect wasn't checked systematically, but donors' levels deeper than 0.1 eV were 0.4 eV from measured ones on average, and anion vacancies' 0.6 eV, and localised holes were up to 0.8 eV too deep; formation energies were 0.5 eV off for Schottky and Frenkel pairs, nearly all in halides, and a like calculation of neutral oxygen vacancies was 0.8 eV off; those tests had no larger supercell."}, "notes": ["The remaining notes are on the crystal's structure and ground state.", "The gap in r²SCAN is typically 20 to 30% too narrow, by our tests."], "caution": "Some of these results are doubtful; see the notes after them.", "structure": {"cell": {"a": 10.61}, "sites": [["Y", "8a", 0, 0, 0], ["Y", "24d", 0.2826, 0, 0.25], ["O", "48e", 0.0983, 0.1408, 0.6299]], "relaxed_in": "r²SCAN", "starting_structure": "a measured one from the Crystallography Open Database"}, "values": {"host_band_gap_eV": 5.65, "stable_charges": null, "transition_levels": [{"charges": "+3/+2", "above_valence_band_eV": null, "below_conduction_band_eV": null}, {"charges": "+2/+1", "above_valence_band_eV": null, "below_conduction_band_eV": null}, {"charges": "+1/0", "above_valence_band_eV": 0.91, "below_conduction_band_eV": 4.74, "kind": "hole localised at the defect"}, {"charges": "0/-2", "above_valence_band_eV": 4.68, "below_conduction_band_eV": 0.97}], "formation_energy_with_fermi_level_at_valence_band_top_eV": {"+3": 0.01, "+2": null, "+1": 0.65, "0": 1.56, "-1": 6.74, "-2": 10.93}, "formation_energy_with_fermi_level_in_mid_gap_eV": 1.56, "growth_for_these_energies": {"favours_the_defect": "most", "chemical_potentials_from_elements_at_0_K_eV": {"Ga": -3.82, "Y": -8.03}, "in_equilibrium_with": ["solid Y₃Ga₅O₁₂ from the Materials Project"]}, "unpaired_electrons": {"+3": 1, "+2": 0, "+1": 1, "0": 0, "-2": 0}, "capture_of_a_carrier": {"charge_before": -2, "captures": "hole", "zero_phonon_line_eV": 4.19, "relaxation_energy_eV": 1.38, "mean_phonon_energy_meV": 42, "huang_rhys_factor": 32.5, "classical_barrier_to_nonradiative_capture_eV": 1.42, "emission_peak_if_radiative_eV": 2.8, "emission_width_at_300_K_eV": 0.69}}, "ground_state": {"method": "r²SCAN", "program": "our DFT code", "energy_above_hull_meV_per_atom": 0, "magnetic_order": "none"}, "notes_on_the_results": {"notes": ["Charges from +4 to −2 were calculated, in a supercell of 80 atoms whose images lie 10.6 Å apart. There, at one mean-value k-point, away from Γ, VASP relaxed 74 defect structures with PBEsol, and then, with r²SCAN, the best at each charge that the defect held. A relaxation stops, often at its first step in the second functional, once it is predicted to gain under 4 meV more in the first or 8 meV in the second, and that gain is counted. One that runs out of steps may have up to 50 meV left. The size correction (after Kumagai and Oba) uses a static permittivity of 12.8. Each of two sites of Y had its own search through the charges. The numbers here are for the site Y1, on which the defect costs least in r²SCAN, to within 0.1 eV, in mid-gap.", "Aligned by the mean electrostatic potential, HSE06's valence-band top lies 0.74 eV below r²SCAN's, and its conduction-band bottom 0.24 eV above r²SCAN's, whose gap is 4.67 eV with the supercell's settings. Unless it is said below, a deep level stays put while those edges move, so its depth changes by that edge's shift.", "With r²SCAN, VASP also relaxed the states that are stable or nearly so in a larger supercell, of 160 atoms whose images lie 15.0 Å apart, and corrected them likewise. That changed their energies by +0.07 eV at +3, +0.03 eV at +2, −0.03 eV at +1 with the hole trapped, 0.00 eV at 0, +0.01 eV at −1 and −0.03 eV at −2. The results include those changes, while the structures, the relaxation that follows a capture and any other state's energy are the first cell's. Counting from the valence-band top, the first cell alone gave (+3/+1) unsettled at 0.37 eV; (+1/0) at 0.88 eV; (0/−2) at 4.70 eV.", "The charges' crossing (+3/0) lies 0.52 eV above the valence-band top. At the level (+1/0) the hole is localised on a pair of O that were 2.77 Å apart. Its energy is taken from the orbital that it empties, in the distorted cell with that orbital filled, since r²SCAN would spread it out, and moves with the valence-band top from r²SCAN to HSE06. The level (0/−2) takes more than one electron at once (negative U), and there the charge −1 lies 0.50 eV higher.", "At a charge of 0, it has 6 O at 2.10 Å, where Y had 6 O at 2.28 Å. At a charge of −2, it has 6 O at 2.40 to 2.67 Å, where Y had 6 O at 2.28 Å. At a charge of +3, with one unpaired electron and 71% of the atoms' spin on two O, it has 4 O at 1.86 to 1.97 Å, where Y had 6 O at 2.28 Å (of which 2 O are now 2.59 Å away), and lies 0.5 Å off the site, and one O atom has moved 2.3 Å off its site, and two O have formed a bond of 1.46 Å. At a charge of +1 the defect has the localised hole. It is shared by two O, which close from 2.77 to 2.42 Å and hold 42% and 38% of its orbital.", "At a charge of −2 the defect can capture a hole from the valence-band top, which frees 4.19 eV. The atoms then move, by 3.3 amu^½ Å in mass-weighted distance, and give 1.38 eV to phonons, so the emission peaks at 2.80 eV. Of that relaxation, 0.34 eV is the correction for the cell's size, mostly for the ions' polarisation beyond it. The motion and its forces are only those within the cell. By the forces that set off that motion, the phonons' mean energy is 42 meV, and so the Huang–Rhys factor is 32. That makes the band 0.57 eV wide at half its height in the cold, and 0.69 eV at 300 K. The two states' parabolas cross 1.4 eV up, which is the classical barrier to capture without light. Any error in HSE06's gap passes into these energies. This capture is at the level (−1/−2), 4.19 eV above the valence-band top and 1.47 eV below the conduction-band bottom. That isn't among the levels above, since the state at a charge of −1 misses being stable by 0.50 eV where it comes nearest. In that state, with one unpaired electron and 49% of the atoms' spin on one Ga, it has 6 O at 2.29 Å, where Y had 6 O at 2.28 Å. Stiff modes rule the phonons' mean energy, so the Huang–Rhys factor is a lower bound. The hole is taken from its band's edge, though by this method it first traps itself in this crystal, by 0.51 eV, which would lower the zero-phonon line by as much. In our tests in GaN, this method's emission peaks were 0.15 to 0.9 eV too low.", "The levels on the other site are only for information, and are from r²SCAN's energies in the first supercell, counted from HSE06's valence-band top. On Y2 it costs 0.01 eV more in mid-gap, and has (+3/+2) at 0.15 eV; (+2/+1) unsettled at 0.48 eV; (+1/0) at 1.16 eV; (0/−2) at 4.76 eV.", "The closed shell at a charge of +2 came out unstable beside a stable open one, from whose structure it wasn't started. So a lower form or spin of it may have been missed, and its energy and levels aren't settled. By this method a hole also traps itself in the perfect crystal, by 0.51 eV, so no more than the rest of its depth binds it to the defect.", "These numbers aren't settled, and are only for information. The charges that came out stable are +3, +1, 0 and −2. With the Fermi level at the valence-band top, the formation energy came out at 0.51 eV at a charge of +2. Counted from the valence-band top, the runs put the level (+3/+1) at 0.32 eV.", "O₂ is taken as no richer than at 1000 K and 1 bar, and all else is at 0 K. With the Fermi level less than 0.19 eV below the conduction-band bottom its energy is below zero, so it would form until it had pushed the Fermi level back.", "Its structure at a charge of +2 isn't described here, and may differ by bonds that are broken or made. An electron that might trap itself beside it wasn't sought. Only the nearest neighbours are listed, so longer bonds may be left out. An element's sites are numbered in the order in which the structure lists them. HSE06 often makes so wide a gap too narrow, by a few tenths of an eV or, in the widest, by over 2 eV, so levels may lie further from one edge or both than is given, and one just inside the true gap may be missed. The edges' error also passes into the formation energies of charged states, and of those with a shallow or localised carrier.", "This defect has settled charges or levels only in r²SCAN, so no other functional confirms them. The defect wasn't calculated in DD-RSH-CAM.", "Across a series of dopants on Y's site in this crystal, r²SCAN, HSE06 and DD-RSH-CAM mostly agree on the trend of the levels that all three give as values. Among 10 dopants, 11 pairs of those levels have the same charges and lie at least 5% of the gap apart in some functional, and all three put 9 of these pairs in the same order. That leaves out any level that one of them doesn't settle, on which they may agree less. On whether a dopant can turn positive, negative, both or neither anywhere in the gap, they agree for 6 of the 8 whose stable charges all three give.", "The remaining notes are on the crystal's structure and ground state.", "Only estimates put some other structures of this formula higher, so one may still be lower. They rest partly on a stored DFT result in ABINIT's r²SCAN, shifted by a fit to the scale of our DFT code's r²SCAN, and partly on structures that a learned potential relaxed, and DFT didn't."]}, "run_times": {"this_property": ["Our DFT code, r²SCAN single point (40 atoms, 3×3×3 k-mesh): 11 s on 4 vCPUs (Intel Xeon 6975P-C).", "Our DFT code, HSE06 single point with band energies (40 atoms, 2×2×2 k-mesh, bands at 2 k-points): 1.7 min on 16 vCPUs (AMD EPYC).", "Our DFT code, r²SCAN single point with band energies (40 atoms, 32 k-points, bands at 4 k-points): 79 s on 4 vCPUs (AMD EPYC 7R43).", "Our DFT code, r²SCAN DFPT Γ-point phonons, permittivity and Born charges with their ground state (40 atoms, 3×3×3 k-mesh, further k-points of its own for the field's response): 6 s on one H100 GPU.", "pydefect, finite-size charge corrections, 94 runs: 2 to 7 s each on 4 vCPUs (AMD EPYC), summing to 4.1 min.", "Its runs, timed or not, include those on the perfect crystal, and any on an element, but not those behind its hull of competing phases."]}}